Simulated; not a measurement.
{"formula": "HfTa2Ga2", "space_group": "P4/mbm", "property": "orbital make-up of the electronic states", "method": {"name": "r²SCAN, with Löwdin's projections of the states", "program": "our DFT code", "known_error": "In our tests on 61 crystals, our DFT code and VASP agreed within 0.05 eV on a centre and 1 point on a share nine times in ten, but another choice of orbitals often changes a share by 10 to 60% of itself, and typically moves a centre by 0.1 eV, or by 0.3 for an early metal's d and 0.7 for a metal's p."}, "notes": ["Our DFT code projects the states on free atoms' orbitals, made orthogonal by Löwdin's method, and our own script averages over energy, so counts and shares are approximate.", "A shell's centre is the mean energy of the middle 80% of its filled states, over all its element's atoms, and its marks are the means around their 10% and 90% points. Its count includes its share of the bonds, so a formally empty shell has one too.", "Energies are from the Fermi level, and states are counted down to −17 eV. A shell may have gaps between its marks, so its centre is a mean and needn't be a level. Weight in a distant band can pull a mark far out, and the centre too.", "Densities of states are of both spins, and are converged to about 5%, except beside narrow peaks and in dips. Those at the Fermi level are averaged over about 0.1 eV, so beside a steep edge they take in its tail.", "The rest of the states lies in shells that aren't named, such as most elements' outer s, or in no orbital, as between the atoms. Most metals' empty p shells aren't projected on, so their neighbours' counts and shares take in part of that weight.", "These states are calculated without spin–orbit coupling, which would split Hf 5d and Ta 5d."], "values": {"filled_shells": {"Hf 5d": {"electrons_per_atom": 3.0, "centre_eV": -1.71, "lower_mark_eV": -5.2, "upper_mark_eV": -0.3}, "Ta 5d": {"electrons_per_atom": 4.1, "centre_eV": -1.84, "lower_mark_eV": -5.3, "upper_mark_eV": -0.4}, "Ga 4s": {"electrons_per_atom": 1.0, "centre_eV": -7.22, "lower_mark_eV": -9.5, "upper_mark_eV": -3.6}, "Ga 4p": {"electrons_per_atom": 2.4, "centre_eV": -3.04, "lower_mark_eV": -6.9, "upper_mark_eV": -1.1}}, "states_at_the_fermi_level_per_eV_per_atom": 0.52, "mean_states_per_eV_per_atom_in_ranges_from_the_fermi_level": {"−1.5 to 0 eV": 0.89, "−0.3 to 0 eV": 0.61, "0 to 0.3 eV": 0.44, "0 to 1.5 eV": 0.33}, "shares_at_the_fermi_level_percent": {"Ta 5d": 61, "Hf 5d": 25, "Ga 4p": 7, "the rest": 7}, "states_at_the_fermi_level_per_eV_per_atom_of_its_element": {"Hf 5d": 0.64, "Ta 5d": 0.78, "Ga 4s": 0.006, "Ga 4p": 0.09}}, "structure": {"cell": {"a": 7.029, "c": 3.48}, "sites": [["Hf", "2a", 0, 0, 0], ["Ta", "4h", 0.174, 0.674, 0.5], ["Ga", "4g", 0.3754, 0.8754, 0]], "relaxed_in": "r²SCAN", "starting_structure": "a calculated one from the Alexandria database"}, "ground_state": {"method": "r²SCAN", "program": "our DFT code", "energy_above_hull_meV_per_atom": 70, "magnetic_order": "none"}, "notes_on_the_results": {"notes": ["Within 1.5 eV of the Fermi level the density of states, per eV and atom and averaged over about 0.1 eV, is highest (1.20) at −1.25 eV. It stays above half of that from −2.43 to −0.12 eV, which reaches beyond those 1.5 eV. Within 1.5 eV of the Fermi level it is lowest (0.27) at +0.85 eV."]}, "run_times": {"this_property": ["Our DFT code, r²SCAN single point with density of states (10 atoms, 250 k-points, 1,900-point k-mesh for the density of states): 14 s on 16 vCPUs (AMD EPYC)."]}}